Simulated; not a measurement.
{"film": "amorphous In–Ga–Zn oxide (In:Ga:Zn = 4:1:1)", "defect": "an oxygen vacancy", "method": "Plane-wave PAW DFT in VASP 6.6.1, with the potentials In_d, Ga_d_GW, Zn, O and H, at 450 eV, in a periodic amorphous cell of about 72 metal atoms, made self-consistent at the one k-point (¼, ¼, ¼). Each run begins with a rough one in PBEsol, which in a charged cell gives a BRMIX warning, as it starts from neutral atoms. Every run is a single point at a structure that r²SCAN relaxed in our DFT code, in a cell that a learned potential had quenched. A defect's structure is a minimum from a search about one site. It needn't be the lowest there, nor its charge the stable one. The cell has one defect for about 100 O, and a uniform background cancels any charge. Its O are matched to the perfect film's by the least movement, which also names any vacant site, and a distance from the defect is from the nearest of that site and its H. r²SCAN and LAK are meta-GGAs, and HSE06 is a screened hybrid. A shift is a core electron's binding energy, as XPS sees it, less its element's mean in the perfect cell. An initial-state shift has no hole, and is that of the depth of r²SCAN's 1s level, for the metals too. A shift with the hole comes from the cost in total energy of taking an electron from one atom's O 1s, In 3d, Ga 2p or Zn 2p shell and out of the cell, while the valence electrons relax, without spin, and the atoms and the other core electrons are held. That cost less the 1s level's depth is set against its mean over eight O, or two atoms of that metal, drawn at random from the perfect cell, and the difference is added to the initial-state shift. A defect's cell is aligned with the perfect one on the levels of the half of the atoms that lie furthest from the defect. The atoms described are any hydroxyl's O, the nearest metal to any H on metal and, where electrons are trapped, the nearby metal or pair of metals whose spheres gain most s electrons in r²SCAN. Beside an H, those must also match the metals that hold the electrons in our DFT code. If that leaves no O or no metal, the most changed one is added, which is that within 4 Å whose 1s level the defect moves most, up or down. In, Ga and Zn count as bonded to O within 2.65, 2.35 and 2.5 Å, and to H within 2.45, 2.2 and 2.25, and H to O within 1.3.", "film's_making": "The film is modelled by 7 cubic, periodic and stoichiometric cells of 174 atoms, with no surface and no hydrogen of their own. A learned potential cooled each from a melt, at 10 K/ps from 1,900 to 700 K, at no pressure. 1 more of this film's cells was dropped for beginning to crystallise. r²SCAN relaxed the cells to zero pressure, though a cube keeps a shear stress of about 1 GPa, and aged them: it put a vacancy (neutral, and +2) or a proton at each O, or a hydride beside each metal atom, relaxed, undid that and relaxed again, and kept any form that was over 0.04 eV lower with no O–O or metal–metal bond. A wider search can still find lower ones. A sputtered or ALD film isn't made so, and its structure may differ.", "known_errors": "An initial-state shift can have the wrong sign beside a defect: in our first 450 or so defects, r²SCAN's hole added 0.4 to 1.0 eV at a hydroxyl, and took 0.3 to 1.0 eV from a metal with trapped electrons, 0.2 ± 0.1 from a hydride's metal and 0.1 ± 0.2 from an O beside a vacancy. Beside a charged defect that was alone, with no free carriers, the shifts would be roughly 0.2 eV higher for each positive charge and lower for each negative one, which can be 100% of them, and that isn't added. The few drawn atoms leave the zero of the shifts with a hole unsure by about 0.04 eV, or 8% of a shift of 0.5 eV. In five defects' cells, a cutoff of 600 eV or four k-points moved r²SCAN's shifts by at most 0.01 eV, or 2% of their mean size. Between gases, such shifts were within about 5% of those of PySCF with all electrons, though each metal had only two or three gases. No larger cell was tried, and no second code has repeated a film.", "lab_check": "Against hydroxyls' measured O 1s shifts in eight crystalline hydroxides and oxyhydroxides, r²SCAN's were 14% (0.16 eV) off on average, mostly too small, which passes our bar of 25%. LAK's and HSE06's were 12% off. In amorphous InGaZnO₄, ZnGa₂O₄ and ZnAl₂O₄, seven separations of O 1s from a metal's line, less the same in that metal's own oxide, were 92% (0.23 eV) off in r²SCAN, which misses that bar, though the sources themselves scatter by 0.1 to 0.3 eV. The shifts of metal–metal bonds in GaSe and InSe had the right sign and were 33% too small, but are too few for a test. No shift at a vacancy or a hydride was checked.", "series": "XPS shifts: oxygen vacancies in amorphous In–Ga–Zn oxide (In:Ga:Zn = 4:1:1)", "cell": {"name": "cell 7, site 130, from a later search", "atoms_with_no_defect": "In48 Ga12 Zn12 O102", "side_Å": 13.24, "film's_density_g/cm³": 6.37}, "charge": "+2", "metals_about_the_vacant_site_in_the_perfect_film": "In4", "atoms_within_4_Å_of_the_defect_or_described_below,_by_their_numbers_in_this_cell,_xyz_in_Å": "the vacant site: 0.00 0.00 0.00; In 23: 0.76 1.89 -0.75; O 138: -0.84 -0.98 -1.88; O 105: 2.02 -1.13 0.47; In 26: -2.15 0.40 -1.02; In 40: 0.86 -2.18 -0.92; O 88: -1.34 2.20 -0.38; O 149: 1.31 1.84 1.32; In 24: 1.11 -0.93 2.26; O 84: -0.56 -2.59 0.76; O 148: -0.81 -0.55 2.80; O 104: 2.67 0.85 -1.09; O 113: -3.05 -0.72 0.42; O 161: -0.16 1.64 -2.79; In 22: 0.42 -0.27 -3.52; O 110: 1.82 -1.56 -2.65; In 25: -2.34 -2.17 1.83; Ga 48: 3.68 -0.31 0.15; Ga 49: 0.44 2.94 2.56; O 126: -1.39 2.63 2.58", "about_this_form": ["The perfect film here is a lower form of the cell, to which the search for this defect led, though the drawn atoms are the first form's."], "atoms": [{"line": "O 1s of atom 138", "is": "the most changed O within 4 Å", "neighbours_(and_how_many_O_each_metal_has)": "In at 2.09 Å (4 O), In at 2.14 Å (5 O), In at 2.19 Å (5 O), In at 2.29 Å (6 O)", "from_the_defect_Å": 2.28, "in_the_perfect_film": "In at 2.04 Å (5 O), In at 2.10 Å (5 O), In at 2.11 Å (5 O), In at 2.44 Å (7 O)", "moved_from_there_Å": 0.34, "initial-state_shift_in_r²SCAN_eV": 1.06, "of_which_the_change_from_the_perfect_film_eV": 0.92, "shift_with_the_hole_eV": {"r²SCAN": 0.99, "LAK": 1.01, "HSE06": 1.06}}, {"line": "In 3d of atom 26", "is": "the most changed metal within 4 Å", "neighbours": "O at 2.03, 2.08, 2.09 and 2.10 Å; nearest metal In at 3.13 Å", "from_the_defect_Å": 2.41, "in_the_perfect_film": "O at 2.05, 2.11, 2.16, 2.17 and 2.22 Å; nearest metal In at 3.05 Å", "moved_from_there_Å": 0.28, "initial-state_shift_in_r²SCAN_eV": 0.81, "of_which_the_change_from_the_perfect_film_eV": 0.6, "shift_with_the_hole_eV": {"r²SCAN": 0.77, "LAK": 0.76, "HSE06": 0.84}}], "other_atoms_within_4_Å": {"columns": "the atom (and its neighbours), its distance from the defect in Å, its initial-state shift in r²SCAN, and the change in that from the perfect film, in eV", "rows": ["In 23 (5 O, was 6 O) 2.17 0.76 0.40", "O 105 (In2Ga, was In2GaZn) 2.37 0.34 0.42", "In 40 (6 O, was 7 O) 2.52 0.11 0.24", "O 88 (In3, was In4) 2.60 0.44 0.34", "O 149 (InGaZn, was In2GaZn) 2.61 0.68 -0.12", "In 24 (4 O, was 5 O) 2.69 0.51 0.46", "O 84 (In3) 2.76 0.00 0.41", "O 148 (In4) 2.97 0.59 0.38", "O 104 (In2GaZn) 3.01 0.18 0.22", "O 113 (In3) 3.16 0.44 0.33", "O 161 (In4) 3.24 0.46 0.15", "In 22 (5 O) 3.56 0.47 0.24", "O 110 (In3) 3.58 0.00 0.19", "In 25 (6 O) 3.68 0.11 0.24", "Ga 48 (5 O) 3.70 0.20 0.20", "Ga 49 (4 O) 3.93 -0.02 -0.05", "O 126 (In2Ga) 3.94 0.41 0.13"]}, "initial-state_shifts_in_r²SCAN_of_the_cell's_101_O": {"mean_change_from_the_perfect_film_of_the_11_within_4_Å_eV": 0.31, "greatest_eV": {"here": 1.21, "at_the_same_sites_in_the_perfect_film": 1.26}, "number_over_+0.8_eV": {"here": 3, "at_the_same_sites_in_the_perfect_film": 3}}, "rough_addition_to_the_shifts_beside_the_defect_if_it_were_alone,_with_no_background_or_free_carriers,_as_a_point_charge_in_the_film's_calculated_static_permittivity_eV": 0.36, "mean_seconds_for_one_hole_on_16_vCPUs,_with_the_last_two_starting_from_r²SCAN's_orbitals": {"the start in PBEsol": 249, "r²SCAN": 433, "LAK": 494, "HSE06": 3000}, "run_times": ["r²SCAN ground state, with core levels and field gradients, in VASP, 2 runs (173 to 174 atoms): 468 to 1,087 s each on 16 vCPUs (AMD EPYC).", "single points with a core hole in r²SCAN, then LAK, then HSE06, in VASP, 2 runs (173 atoms): 3,663 to 4,692 s each on 16 vCPUs (Intel Xeon).", "LAK ground state, with core levels and field gradients, in VASP (173 atoms): 1,044 s on 16 vCPUs (AMD EPYC).", "HSE06 ground state, with core levels and field gradients, in VASP (173 atoms): 5,025 s on 16 vCPUs (AMD EPYC)."]}